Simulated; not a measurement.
{"formula": "C21H14O5", "space_group": "P-1", "property": "effective masses", "method": {"name": "r²SCAN+rVV10 without spin–orbit coupling or phonons, as the bare bands' conductivity masses, averaged over each edge's carriers at 300 K", "program": "The DFT code and BoltzTraP2 26.3.1"}, "notes": ["A carrier's mass is the harmonic mean over directions.", "The distance to the next band is the least at one k-point, among the states within 0.1 eV of the edge.", "A density-of-states mass gives the effective density of states at 300 K, and can lie under the conductivity mass where a band isn't parabolic.", "Coordinates of k are in the reciprocal axes of the conventional cell.", "The remaining notes are on the crystal's structure and ground state.", "In a crystal of molecules, the gap in r²SCAN+rVV10 was typically 35 to 45% narrower than by G₀W₀ in our tests."], "values": {"electron_mass_mₑ": 3.2, "electron_masses_by_direction_mₑ": {"at 7° from [110]": 1.9, "at 10° from [1−10]": 3.3, "at 7° from the normal to the ab plane": 8.9}, "electron_density_of_states_mass_mₑ": 2.9, "effective_density_of_conduction_states_at_300_K_per_cm3": 1.2e+20, "conduction_bottom_at": "zone-boundary point k = (0, 0.5, 0)", "distance_to_the_next_conduction_band_eV": 0.29, "hole_mass_mₑ": 5.7, "hole_masses_by_direction_mₑ": {"at 6° from [01−1]": 3.2, "at 10° from a": 5.2, "at 27° from the normal to the ac plane": 48}, "hole_density_of_states_mass_mₑ": 5.4, "effective_density_of_valence_states_at_300_K_per_cm3": 3.1e+20, "valence_top_at": "zone-boundary point k = (0.5, 0, 0)", "distance_to_the_next_valence_band_eV": 0.04}, "structure": {"cell": {"a": 7.794, "b": 8.237, "c": 12.431, "alpha": 91.01, "beta": 107.38, "gamma": 108.05}, "sites": [["C", "2i", 0.018, 0.2699, 0.0842], ["C", "2i", 0.0226, 0.2741, 0.9717], ["C", "2i", 0.119, 0.6551, 0.417], ["C", "2i", 0.1486, 0.3915, 0.1733], ["C", "2i", 0.1314, 0.8575, 0.1113], ["C", "2i", 0.1747, 0.4049, 0.9521], ["C", "2i", 0.1638, 0.864, 0.5763], ["C", "2i", 0.1764, 0.8375, 0.4684], ["C", "2i", 0.2054, 0.4219, 0.8394], ["C", "2i", 0.2235, 0.0274, 0.6349], ["C", "2i", 0.2519, 0.9828, 0.4167], ["C", "2i", 0.2522, 0.9876, 0.9632], ["C", "2i", 0.2601, 0.9843, 0.0799], ["C", "2i", 0.2635, 0.9868, 0.3027], ["C", "2i", 0.29, 0.5223, 0.1514], ["C", "2i", 0.3031, 0.5267, 0.0422], ["C", "2i", 0.3097, 0.1696, 0.589], ["C", "2i", 0.3291, 0.1449, 0.4832], ["C", "2i", 0.3815, 0.1259, 0.274], ["C", "2i", 0.4142, 0.1273, 0.162], ["C", "2i", 0.4793, 0.2809, 0.3519], ["H", "2i", 0.036, 0.4029, 0.614], ["H", "2i", 0.1085, 0.7518, 0.6159], ["H", "2i", 0.1362, 0.3795, 0.2576], ["H", "2i", 0.106, 0.4773, 0.7848], ["H", "2i", 0.1738, 0.5807, 0.4824], ["H", "2i", 0.1864, 0.2993, 0.795], ["H", "2i", 0.1737, 0.6445, 0.3474], ["H", "2i", 0.2105, 0.0427, 0.7187], ["H", "2i", 0.3481, 0.508, 0.85], ["H", "2i", 0.3612, 0.2998, 0.6311], ["H", "2i", 0.3931, 0.6198, 0.2192], ["H", "2i", 0.4171, 0.6284, 0.0267], ["H", "2i", 0.4166, 0.2501, 0.1293], ["H", "2i", 0.4457, 0.8839, 0.8294], ["O", "2i", 0.1156, 0.8548, 0.8859], ["O", "2i", 0.1448, 0.8475, 0.2237], ["O", "2i", 0.3588, 0.0973, 0.9272], ["O", "2i", 0.4058, 0.5913, 0.664], ["O", "2i", 0.4293, 0.2889, 0.448]], "relaxed_in": "r²SCAN+rVV10", "starting_structure": "a measured one from the Crystallography Open Database"}, "ground_state": {"method": "r²SCAN+rVV10", "program": "dft", "energy_above_hull_meV_per_atom": 221, "magnetic_order": "none"}, "notes_on_the_results": {"notes": ["The remaining notes are on the crystal's structure and ground state.", "Its volume ends 7% smaller than in the measured structure from which it began. The calculation leaves out thermal and zero-point expansion."], "on_the_method": {"known_error": "We have no test on crystals of molecules or on bands as narrow as its electrons' and holes', whose masses depend strongly on the functional, and whose real carriers often hop as small polarons."}}, "run_times": {"this_property": ["r²SCAN+rVV10 single point with band energies, 5 runs (80 atoms, 18 k-points): from 19 s (bands at 20 k-points) to 1.7 min (bands at 320 k-points) on 16 vCPUs (Intel Xeon), summing to 4.8 min.", "BoltzTraP2, band interpolation and Boltzmann transport (80 atoms, 6 bands, 318 irreducible k-points): 5 s on 4 vCPUs (AMD EPYC).", "Together these used 77 vCPU-minutes."]}}